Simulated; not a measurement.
{"formula": "C17H12O5", "space_group": "P2_1", "property": "refractive index and optical absorption", "method": {"name": "r²SCAN+rVV10 by independent particles, moved to HSE06's gap, without excitons, local fields, phonons or spin–orbit coupling", "program": "dft", "known_error": "In our tests on three crystals of molecules or rare-gas atoms the refractive index was 6 to 9% too high, partly because their relaxed cells are denser than the measured ones."}, "notes": ["Local fields, which are strong in a molecule or a molecular ion, would lower the index most along its bonds, and can halve the birefringence, though they hardly changed a carbonate's.", "The onsets rest on HSE06's gap, which is too narrow in such crystals, and leave out excitons, which lower a real edge and so take back much of that error, or reverse it. In our two tests, that gap lay 0.3 and 0.4 eV above the measured edge of absorption.", "Coordinates of k are in the reciprocal axes of the conventional cell.", "The remaining notes are on the crystal's structure and ground state.", "In a crystal of molecules, the gap in r²SCAN+rVV10 was typically 35 to 45% narrower than by G₀W₀ in our tests."], "values": {"refractive_index_at_long_wavelengths": 1.88, "electronic_permittivity": 3.54, "refractive_index_at_589_nm": 1.98, "refractive_index_at_589_nm_by_polarisation": {"at 48° from a": 1.65, "along b": 2.1, "at 30° from c": 2.16}, "birefringence_at_long_wavelengths": 0.416, "birefringence_at_589_nm": 0.509, "abbe_number": 10, "onset_of_direct_absorption_at_1_per_μm_eV": 3.25, "onset_above_band_gap_eV": 0.01, "onset_of_direct_absorption_at_10_per_μm_eV": 3.25, "direct_absorption_at_589_nm_per_μm": 0, "efficiency_of_an_ideal_solar_cell_0.5_μm_thick_by_direct_absorption_percent": 2.4}, "structure": {"cell": {"a": 5.156, "b": 19.329, "c": 6.603, "beta": 108.4}, "sites": [["C", "2a", 0.0128, 0, 0.4529], ["C", "2a", 0.0717, 0.8701, 0.6754], ["C", "2a", 0.0809, 0.4257, 0.2735], ["C", "2a", 0.108, 0.488, 0.3886], ["C", "2a", 0.1647, 0.9462, 0.4151], ["C", "2a", 0.1301, 0.2144, 0.8229], ["C", "2a", 0.1922, 0.8826, 0.5197], ["C", "2a", 0.1713, 0.1622, 0.9753], ["C", "2a", 0.2067, 0.4211, 0.1039], ["C", "2a", 0.3013, 0.7623, 0.7885], ["C", "2a", 0.2583, 0.21, 0.6669], ["C", "2a", 0.3348, 0.1058, 0.9705], ["C", "2a", 0.3523, 0.482, 0.0764], ["C", "2a", 0.3777, 0.5391, 0.1996], ["C", "2a", 0.4073, 0.8758, 0.2739], ["C", "2a", 0.4234, 0.1536, 0.6612], ["C", "2a", 0.4616, 0.1005, 0.8117], ["H", "2a", 0.0114, 0.5489, 0.6303], ["H", "2a", 0.007, 0.2591, 0.8304], ["H", "2a", 0.0767, 0.1658, 0.1001], ["H", "2a", 0.3032, 0.7264, 0.9157], ["H", "2a", 0.2633, 0.7345, 0.6381], ["H", "2a", 0.2319, 0.2506, 0.5488], ["H", "2a", 0.2926, 0.8518, 0.1225], ["H", "2a", 0.3621, 0.0656, 0.0898], ["H", "2a", 0.3739, 0.3771, 0.7016], ["H", "2a", 0.496, 0.7896, 0.8302], ["H", "2a", 0.4516, 0.48, 0.9552], ["H", "2a", 0.4776, 0.6504, 0.4607], ["O", "2a", 0.0813, 0.8095, 0.7779], ["O", "2a", 0.1942, 0.3697, -0.0113], ["O", "2a", 0.2576, 0.5424, 0.3541], ["O", "2a", 0.3089, 0.9457, 0.2764], ["O", "2a", 0.3525, 0.8397, 0.4453]], "relaxed_in": "r²SCAN+rVV10", "starting_structure": "a measured one from the Crystallography Open Database"}, "ground_state": {"method": "r²SCAN+rVV10", "program": "dft", "energy_above_hull_meV_per_atom": 285, "magnetic_order": "none"}, "notes_on_the_results": {"notes": ["Every transition is moved up by 0.82 eV, which makes the least direct gap 3.25 eV, as in HSE06. That is also its band gap, to within 0.02 eV.", "The transition across r²SCAN+rVV10's least direct gap, at a point near k = (0.02, 0.08, −0.13), is weak: its Kane energy 2|p|²/m is 0.40 eV, as a mean over polarisations. Several states lie at each end, and the Kane energy is summed over those at one end. The first transition at that point whose mean Kane energy is 1 eV or more lies 0.72 eV higher. But absorption is strong just above that gap, so the transition across the least direct gap doesn't describe the edge.", "The polarisations' onsets lie close together: their spread, from where one reaches 1 per μm to where all do, is 0.01 eV.", "Up to 10 eV, the mean ε₂, smoothed by 0.1 eV, has 6 peaks, of which the lowest in energy and the most prominent are 2.5 at 3.4 eV, 4.8 at 4.4 eV, 4.3 at 5.3 eV and 3.0 at 6.3 eV.", "The remaining notes are on the crystal's structure and ground state.", "Its volume ends 8% smaller than in the measured structure from which it began. The calculation leaves out thermal and zero-point expansion."]}, "run_times": {"this_property": ["HSE06 single point with band energies (68 atoms, 20 k-points, bands at 8 k-points): 2.2 min on 32 vCPUs (Intel Xeon).", "r²SCAN+rVV10 single point with independent-particle optics (68 atoms, 24 k-points, 267 bands, k·p interpolation between the k-points): 91 s on 16 vCPUs (Intel Xeon).", "r²SCAN+rVV10 single point with independent-particle optics (68 atoms, 24 k-points, 1 k-point for the optics, 87 empty bands): 39 s on 16 vCPUs (AMD EPYC).", "Together these used 1.8 vCPU-hours."]}}